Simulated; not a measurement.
{"formula": "SrLaZnGa", "space_group": "F-43m", "property": "orbital make-up of the electronic states", "method": {"name": "r²SCAN, with Löwdin's projections of the states", "program": "our DFT code", "known_error": "In our tests on 61 crystals, our DFT code and VASP agreed within 0.05 eV on a centre and 1 point on a share nine times in ten, but another choice of orbitals often changes a share by 10 to 60% of itself, and typically moves a centre by 0.1 eV, or by 0.3 for an early metal's d and 0.7 for a metal's p."}, "notes": ["Our DFT code projects the states on free atoms' orbitals, made orthogonal by Löwdin's method, and our own script averages over energy, so counts and shares are approximate.", "A shell's centre is the mean energy of the middle 80% of its filled states, over all its element's atoms, and its marks are the means around their 10% and 90% points. Its count includes its share of the bonds, so a formally empty shell has one too.", "In our tests against measurement (in arXiv:1505.05245 and arXiv:2007.11150), r²SCAN put the d states of Zn and Cd 1.6 to 3.2 eV too high.", "Energies are from the Fermi level, and states are counted down to −12 eV, or −17 for La 5d, Zn 3d, Ga 4s and Ga 4p. A shell may have gaps between its marks, so its centre is a mean and needn't be a level. Weight in a distant band can pull a mark far out, and the centre too.", "Densities of states are of both spins, and are converged to about 5%, except beside narrow peaks and in dips. Those at the Fermi level are averaged over about 0.1 eV, so beside a steep edge they take in its tail.", "The rest of the states lies in shells that aren't named, such as most elements' outer s, or in no orbital, as between the atoms. Most metals' empty p shells aren't projected on, so their neighbours' counts and shares take in part of that weight.", "The empty d shell of Sr is projected on for the shares, and not for the counts.", "The d shells of Sr and La are wide enough to take in part of the neighbours' states, so their weight in the filled states and at the Fermi level can be too high.", "The f shell of La is empty in the free atom, so its count is mixed in from other states, and its weight in the filled states and at the Fermi level depends much on the projection."], "values": {"filled_shells": {"La 5d": {"electrons_per_atom": 2.5, "centre_eV": -1.88, "lower_mark_eV": -5.1, "upper_mark_eV": -0.5}, "La 4f": {"electrons_per_atom": 0.2, "centre_eV": -0.89, "lower_mark_eV": -3.4, "upper_mark_eV": -0.2}, "Zn 3d": {"electrons_per_atom": 10.0, "centre_eV": -7.43, "lower_mark_eV": -7.5, "upper_mark_eV": -7.4}, "Ga 4s": {"electrons_per_atom": 1.4, "centre_eV": -5.83, "lower_mark_eV": -6.5, "upper_mark_eV": -4.2}, "Ga 4p": {"electrons_per_atom": 2.7, "centre_eV": -1.22, "lower_mark_eV": -3.0, "upper_mark_eV": -0.4}}, "states_at_the_fermi_level_per_eV_per_atom": 0.45, "mean_states_per_eV_per_atom_in_ranges_from_the_fermi_level": {"−1.5 to 0 eV": 0.7, "−0.3 to 0 eV": 0.32, "0 to 0.3 eV": 0.84, "0 to 1.5 eV": 0.95}, "shares_at_the_fermi_level_percent": {"La 5d": 37, "Sr 4d": 26, "Ga 4p": 15, "La 4f": 6, "Ga 4s": 2, "the rest": 14}, "states_at_the_fermi_level_per_eV_per_atom_of_its_element": {"Sr 4d": 0.47, "La 5d": 0.66, "La 4f": 0.12, "Zn 3d": 0.005, "Ga 4s": 0.031, "Ga 4p": 0.26}}, "structure": {"cell": {"a": 7.635}, "sites": [["Sr", "4a", 0, 0, 0], ["La", "4b", 0.5, 0.5, 0.5], ["Zn", "4c", 0.25, 0.25, 0.25], ["Ga", "4d", 0.75, 0.75, 0.75]], "relaxed_in": "r²SCAN", "starting_structure": "a calculated one from the Alexandria database"}, "ground_state": {"method": "r²SCAN", "program": "our DFT code", "energy_above_hull_meV_per_atom": 75, "magnetic_order": "none"}, "notes_on_the_results": {"notes": ["Within 1.5 eV of the Fermi level the density of states, per eV and atom and averaged over about 0.1 eV, is highest (2.41) at +1.45 eV. Within 1.5 eV of the Fermi level it is lowest (0.29) at −0.10 eV."]}, "run_times": {"this_property": ["Our DFT code, r²SCAN single point with density of states, 2 runs (4 atoms, 8×8×8 k-mesh, 15×15×15 k-mesh for the density of states): 21 to 22 s each on 4 vCPUs (AMD EPYC).", "Of these, the runs added for the analysis of the shells (methods run: r²SCAN) used 88 vCPU-seconds.", "Of these, the runs added for the analysis of the Fermi level (methods run: r²SCAN) used 84 vCPU-seconds.", "A calculation may also rest on runs that weren't added for it."]}}